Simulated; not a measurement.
{"formula": "H9Si3N", "space_group": "P-1", "property": "phonon spectrum", "method": {"name": "harmonic phonons by finite displacements in r²SCAN+rVV10", "program": "The DFT code for the forces and phonopy 4.13 for the interpolation, with our own scripts for the force constants and sums", "known_error": "In our tests of r²SCAN on insulators without moments, the highest optical frequency at Γ, without any longitudinal shift, was typically 1.3% from the measured one (91 crystals) and the entropy at 298 K 1.2% (62), with nine in ten within about 6 and 4%, but one soft polar mode was 30% too low."}, "notes": ["The force constants are from frozen waves at 8 distinct wavevectors, on a superlattice that is at least 13 Å across.", "The LO–TO splitting is from Born charges and ε∞ found by perturbation theory with r²SCAN.", "The optical frequencies at Γ are without the shift of the longitudinal modes.", "The sums over the modes are given whether or not the crystal survives to each temperature, and leave out anharmonicity and thermal expansion.", "The low modes, which move whole molecules or free atoms against one another, weren't tested against measurement.", "An instability between the calculated wavevectors could be missed, as could a weak one to a uniform strain.", "The Debye temperature is that of a Debye spectrum with the same mean frequency, and can lie far from the usual one, which rests on the sound waves.", "Wavevectors q are in the reciprocal axes of the conventional cell.", "The remaining notes are on the crystal's structure and ground state.", "In a crystal of molecules, the gap in r²SCAN+rVV10 was typically 35 to 45% narrower than by G₀W₀ in our tests."], "caution": "Some of these results are doubtful; see the notes after them.", "values": {"has_imaginary_modes": null, "highest_frequency_cm-1": 2240, "optical_frequencies_at_gamma_cm-1": [44, 60, 76, 87, 93, 108, 115, 127, 147, 164, 184, 199, 204, 209, 210, 240, 249, 252, 258, 273, 281, 493, 502, 668, 683, 683, 694, 699, 700, 703, 713, 714, 721, 732, 773, 883, 887, 888, 891, 910, 915, 918, 923, 925, 938, 944, 951, 957, 963, 964, 966, 999, 1004, 1006, 1010, 1015, 1027, 2186, 2187, 2196, 2200, 2201, 2201, 2208, 2210, 2215, 2216, 2221, 2222, 2224, 2225, 2226, 2229, 2232, 2232], "highest_longitudinal_frequency_at_gamma_cm-1": 2239, "frequencies_at_zone_boundary_cm-1": {"q = (0, 0, 1/2)": [21, 33, 36, 46, 66, 68, 96, 100, 104, 110, 122, 127, 194, 197, 205, 206, 212, 215, 227, 241, 253, 256, 262, 275, 497, 497, 676, 678, 689, 692, 693, 696, 707, 710, 724, 724, 762, 763, 884, 884, 890, 890, 917, 920, 921, 922, 938, 938, 947, 949, 961, 961, 964, 965, 1001, 1002, 1008, 1008, 1021, 1021, 2188, 2189, 2198, 2200, 2201, 2201, 2211, 2214, 2217, 2218, 2221, 2222, 2225, 2226, 2229, 2231, 2232, 2233], "q = (1/2, 1/2, 0)": [25, 56, 66, 77, 80, 83, 86, 94, 108, 111, 134, 139, 147, 186, 188, 197, 199, 218, 218, 236, 245, 266, 275, 287, 490, 497, 665, 674, 689, 695, 700, 702, 710, 712, 713, 731, 732, 761, 892, 897, 907, 914, 918, 921, 924, 928, 929, 937, 953, 954, 962, 964, 972, 993, 1003, 1004, 1007, 1008, 1018, 1024, 2183, 2190, 2197, 2201, 2204, 2204, 2209, 2214, 2216, 2216, 2219, 2221, 2222, 2225, 2227, 2229, 2234, 2239], "q = (0, 1/2, 0)": [25, 53, 59, 76, 79, 81, 87, 91, 102, 106, 124, 142, 163, 191, 192, 199, 201, 220, 228, 235, 245, 272, 273, 288, 490, 497, 663, 672, 689, 694, 695, 702, 703, 712, 719, 723, 736, 771, 888, 897, 908, 912, 916, 919, 926, 928, 933, 936, 951, 957, 964, 965, 971, 988, 999, 1002, 1008, 1010, 1020, 1029, 2187, 2189, 2196, 2200, 2204, 2206, 2210, 2211, 2211, 2217, 2220, 2223, 2225, 2225, 2227, 2227, 2236, 2237], "q = (1/2, 0, 0)": [36, 51, 56, 71, 76, 80, 81, 87, 95, 112, 122, 142, 183, 188, 190, 197, 208, 212, 230, 245, 247, 272, 278, 282, 490, 496, 664, 671, 686, 688, 698, 699, 702, 711, 722, 727, 732, 775, 891, 903, 910, 911, 913, 916, 922, 930, 933, 939, 950, 959, 961, 963, 972, 988, 1002, 1005, 1008, 1010, 1020, 1022, 2187, 2189, 2196, 2198, 2202, 2204, 2209, 2212, 2215, 2218, 2220, 2221, 2225, 2226, 2228, 2229, 2235, 2235], "q = (1/2, 0, 1/2)": [49, 55, 64, 66, 81, 84, 88, 98, 101, 102, 110, 115, 187, 194, 197, 210, 219, 221, 235, 240, 253, 260, 262, 274, 493, 494, 667, 668, 690, 692, 695, 695, 713, 714, 719, 720, 756, 757, 895, 895, 912, 914, 919, 919, 921, 922, 931, 941, 956, 957, 964, 967, 973, 977, 1005, 1005, 1009, 1010, 1012, 1013, 2187, 2191, 2199, 2200, 2200, 2206, 2210, 2210, 2215, 2218, 2218, 2219, 2224, 2224, 2228, 2230, 2234, 2237], "q = (0, 1/2, 1/2)": [52, 60, 63, 70, 78, 85, 90, 94, 104, 105, 114, 127, 186, 195, 196, 201, 203, 214, 232, 250, 250, 259, 260, 278, 493, 494, 666, 669, 691, 691, 700, 701, 704, 714, 722, 724, 752, 754, 890, 894, 914, 916, 918, 920, 922, 926, 931, 937, 956, 956, 964, 964, 976, 979, 1001, 1002, 1010, 1011, 1015, 1015, 2188, 2194, 2197, 2201, 2205, 2205, 2208, 2210, 2212, 2215, 2220, 2223, 2224, 2225, 2226, 2227, 2236, 2238], "q = (1/2, 1/2, 1/2)": [56, 65, 65, 70, 85, 85, 95, 97, 108, 111, 116, 124, 186, 187, 192, 197, 198, 202, 225, 243, 251, 258, 263, 280, 493, 494, 667, 673, 692, 696, 699, 702, 717, 717, 721, 726, 742, 744, 891, 897, 912, 917, 917, 922, 922, 926, 929, 938, 955, 957, 962, 965, 977, 982, 1004, 1005, 1010, 1010, 1011, 1012, 2188, 2190, 2197, 2202, 2202, 2204, 2211, 2212, 2214, 2216, 2219, 2219, 2222, 2224, 2228, 2228, 2234, 2240]}, "dispersion_cm-1": {"(ζ, 0, 0)": {"ζ = 0": [0, 0, 0, 44, 60, 76, 87, 93, 108, 115, 127, 147, 164, 184, 199, 204, 209, 210, 240, 249, 252, 258, 273, 281, 493, 502, 668, 683, 683, 694, 699, 700, 703, 713, 714, 721, 732, 773, 883, 887, 891, 910, 915, 918, 923, 924, 938, 944, 948, 951, 963, 964, 966, 982, 999, 1006, 1009, 1015, 1027, 1027, 2187, 2188, 2196, 2201, 2201, 2202, 2209, 2210, 2215, 2216, 2221, 2224, 2224, 2225, 2229, 2232, 2232, 2233], "ζ = 1/4*": [22, 34, 50, 61, 69, 76, 80, 90, 98, 114, 125, 145, 174, 184, 199, 201, 208, 210, 237, 246, 253, 266, 274, 282, 492, 498, 666, 675, 685, 688, 697, 702, 703, 715, 717, 725, 730, 775, 887, 896, 902, 910, 914, 917, 923, 928, 933, 940, 950, 953, 963, 964, 969, 985, 1001, 1007, 1009, 1012, 1024, 1027, 2187, 2189, 2196, 2199, 2202, 2203, 2208, 2212, 2215, 2217, 2219, 2222, 2225, 2227, 2228, 2230, 2233, 2235], "ζ = 1/2": [36, 51, 56, 71, 76, 80, 81, 87, 95, 112, 122, 142, 183, 188, 190, 197, 208, 212, 230, 245, 247, 272, 278, 282, 490, 496, 664, 671, 686, 688, 698, 699, 702, 711, 722, 727, 732, 775, 891, 903, 910, 911, 913, 916, 922, 930, 933, 939, 950, 959, 961, 963, 972, 988, 1002, 1005, 1008, 1010, 1020, 1022, 2187, 2189, 2196, 2198, 2202, 2204, 2209, 2212, 2215, 2218, 2220, 2221, 2225, 2226, 2228, 2229, 2235, 2235]}, "(0, ζ, 0)": {"ζ = 0": [0, 0, 0, 44, 60, 76, 87, 93, 108, 115, 127, 147, 164, 184, 200, 204, 209, 210, 241, 249, 252, 258, 273, 281, 493, 502, 668, 683, 683, 694, 699, 700, 703, 713, 714, 721, 732, 773, 883, 887, 889, 909, 915, 918, 923, 925, 938, 944, 950, 952, 959, 964, 966, 984, 999, 1004, 1006, 1015, 1027, 1033, 2187, 2188, 2196, 2201, 2201, 2202, 2210, 2210, 2215, 2216, 2221, 2221, 2224, 2225, 2229, 2229, 2232, 2238], "ζ = 1/4*": [16, 35, 52, 56, 74, 79, 85, 92, 94, 114, 127, 146, 162, 183, 200, 204, 206, 217, 232, 244, 248, 265, 270, 288, 491, 499, 665, 675, 687, 694, 695, 699, 704, 713, 720, 726, 729, 773, 886, 893, 902, 909, 915, 917, 925, 926, 934, 940, 951, 955, 961, 965, 967, 986, 999, 1004, 1008, 1011, 1025, 1032, 2187, 2189, 2195, 2200, 2202, 2204, 2209, 2210, 2214, 2216, 2221, 2221, 2225, 2225, 2227, 2230, 2233, 2238], "ζ = 1/2": [25, 53, 59, 76, 79, 81, 87, 91, 102, 106, 124, 142, 163, 191, 192, 199, 201, 220, 228, 235, 245, 272, 273, 288, 490, 497, 663, 672, 689, 694, 695, 702, 703, 712, 719, 723, 736, 771, 888, 897, 908, 912, 916, 919, 926, 928, 933, 936, 951, 957, 964, 965, 971, 988, 999, 1002, 1008, 1010, 1020, 1029, 2187, 2189, 2196, 2200, 2204, 2206, 2210, 2211, 2211, 2217, 2220, 2223, 2225, 2225, 2227, 2227, 2236, 2237]}, "(0, 0, ζ)": {"ζ = 0": [0, 0, 0, 44, 60, 76, 87, 93, 108, 115, 127, 147, 164, 184, 199, 204, 209, 210, 240, 249, 252, 258, 273, 281, 493, 502, 668, 683, 683, 694, 699, 700, 703, 713, 714, 732, 753, 773, 883, 887, 888, 891, 915, 918, 923, 925, 937, 938, 944, 951, 960, 963, 964, 966, 999, 1004, 1006, 1010, 1015, 1027, 2187, 2191, 2196, 2201, 2201, 2203, 2210, 2215, 2216, 2217, 2221, 2221, 2224, 2226, 2229, 2231, 2232, 2232], "ζ = 1/4*": [10, 19, 38, 41, 55, 79, 89, 95, 107, 115, 121, 140, 178, 191, 197, 208, 209, 214, 239, 241, 253, 260, 267, 277, 494, 500, 671, 682, 686, 692, 698, 701, 702, 712, 718, 730, 756, 770, 884, 886, 889, 891, 916, 919, 922, 924, 937, 938, 945, 950, 960, 963, 964, 966, 1000, 1003, 1007, 1010, 1017, 1025, 2187, 2190, 2196, 2201, 2201, 2202, 2210, 2214, 2217, 2217, 2221, 2222, 2224, 2226, 2229, 2231, 2232, 2233], "ζ = 1/2": [21, 33, 36, 46, 66, 68, 96, 100, 104, 110, 122, 127, 194, 197, 205, 206, 212, 215, 227, 241, 253, 256, 262, 275, 497, 497, 676, 678, 689, 692, 693, 696, 707, 710, 724, 724, 762, 763, 884, 884, 890, 890, 917, 920, 921, 922, 938, 938, 947, 949, 961, 961, 964, 965, 1001, 1002, 1008, 1008, 1021, 1021, 2188, 2189, 2198, 2200, 2201, 2201, 2211, 2214, 2217, 2218, 2221, 2222, 2225, 2226, 2229, 2231, 2232, 2233]}}, "density_of_states": {"bin_width_cm-1": 200, "percent_of_modes": [20, 11, 3, 15, 21, 7, 0, 0, 0, 0, 4, 19]}, "mean_frequency_cm-1": 949, "mean_frequency_by_element_cm-1": {"N": 612, "H": 1192, "Si": 334}, "debye_temperature_of_the_mean_frequency_K": 1821, "widest_gap_cm-1": 1150, "branch_groups": [{"branches": 24, "range_cm-1": [0, 290], "kinetic_energy_percent": {"Si": 53, "H": 36, "N": 11}}, {"branches": 2, "range_cm-1": [490, 502], "kinetic_energy_percent": {"Si": 89, "H": 11}}, {"branches": 12, "range_cm-1": [663, 775], "kinetic_energy_percent": {"H": 83, "Si": 12}}, {"branches": 22, "range_cm-1": [883, 1033], "kinetic_energy_percent": {"H": 80, "N": 13}}, {"branches": 18, "range_cm-1": [2183, 2240], "kinetic_energy_percent": {"H": 97}}], "zero_point_energy_meV_per_atom": 176.6, "vibrational_free_energy_meV_per_atom": {"50 K": 176, "100 K": 175, "200 K": 168, "298 K": 157, "600 K": 102, "1000 K": -10}, "vibrational_entropy_J_per_K_mol_atoms": {"50 K": 1.7, "100 K": 4.3, "200 K": 8.8, "298 K": 12.5, "600 K": 22.1, "1000 K": 31.6}, "isochoric_heat_capacity_J_per_K_mol_atoms": {"50 K": 2.7, "100 K": 5.1, "200 K": 8.0, "298 K": 10.8, "600 K": 16.6, "1000 K": 20.4}, "isochoric_specific_heat_at_298_K_J_per_g_K": 1.31, "mean_on_site_force_constant_N_per_m": {"N": 447, "H": 118, "Si": 501}, "rms_displacement_along_one_axis_at_298_K_Å": null, "rms_displacement_along_one_axis_at_0_K_Å": null, "rms_displacement_by_axis_at_298_K_Å": null}, "structure": {"cell": {"a": 6.681, "b": 6.782, "c": 7.748, "alpha": 93.28, "beta": 99.69, "gamma": 119.57}, "sites": [["N", "2i", -0.0008, 0.0148, 0.2515], ["H", "2i", 0.1306, 0.6804, 0.7465], ["H", "2i", 0.2241, 0.4211, 0.148], ["H", "2i", 0.1916, 0.7932, 0.4151], ["H", "2i", 0.1823, 0.7955, 0.1047], ["H", "2i", 0.2367, 0.4231, 0.46], ["H", "2i", 0.3102, 0.4221, 0.8103], ["H", "2i", 0.4153, 0.1765, 0.6573], ["H", "2i", 0.4257, 0.1822, 0.9689], ["H", "2i", 0.4464, 0.148, 0.3151], ["Si", "2i", 0.086, 0.3037, 0.28], ["Si", "2i", 0.2107, 0.9346, 0.2719], ["Si", "2i", 0.2976, 0.1969, 0.7985]], "relaxed_in": "r²SCAN+rVV10", "starting_structure": "a measured one from the Crystallography Open Database"}, "ground_state": {"method": "r²SCAN+rVV10", "program": "dft", "energy_above_hull_meV_per_atom": 28, "magnetic_order": "none"}, "notes_on_the_results": {"notes": ["No mode is imaginary at the wavevectors that were calculated. Between them the interpolation dips to 6i cm⁻¹ in a few modes, which is probably its own error.", "The mode of 21 cm⁻¹ at q = (0, 0, 1/2) is within the calculation's noise of zero, and so might be imaginary.", "The zone's boundary is listed only where a wave doubles the cell. The softest mode there has 78% of its kinetic energy on Si and 13% on N, and moves the atoms mostly along a. H moves furthest.", "The displacements are unsettled and may be far off, and the sums at 50 to 200 K are less sure than the rest, since they rest on the longest waves, which the interpolation makes too soft.", "The dispersion's lines are in the reciprocal axes of the conventional cell, and run from Γ up to the wave that doubles the primitive cell. A point with * is interpolated, which is least sure for the lowest branches, and can make a real mode imaginary. At ζ = 0 the longitudinal modes have their shift for that direction. Here the interpolation may well make the lowest modes too soft.", "The remaining notes are on the crystal's structure and ground state.", "Its volume ends 9% smaller than in the measured structure from which it began. The calculation leaves out thermal and zero-point expansion."]}, "run_times": {"this_property": ["r²SCAN+rVV10 single point, 352 runs: from 6 s (26 atoms, 4×4×4 k-mesh) to 40 s (52 atoms, 32 k-points) on 16 vCPUs (Intel Xeon), summing to 92 min.", "r²SCAN DFPT permittivity and Born charges with their ground state (26 atoms, 48 k-points, further k-points of its own for the field's response): 13 s on 16 vCPUs (Intel Xeon).", "phonopy, phonon spectrum and thermal properties from given force constants (26 atoms): 12 s on 4 vCPUs (AMD EPYC).", "phonopy, phonon density of states from given force constants (26 atoms): 5 s on 4 vCPUs (AMD EPYC).", "phonopy, phonon dispersion from given force constants (26 atoms): 1 s on 4 vCPUs (AMD EPYC).", "Together these used 25 vCPU-hours."]}}